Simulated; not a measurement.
{"formula": "Sr2AgAu3As4", "space_group": "P-4m2", "property": "orbital make-up of the electronic states", "method": {"name": "r²SCAN, with Löwdin's projections of the states", "program": "our DFT code", "known_error": "In our tests on 61 crystals, our DFT code and VASP agreed within 0.05 eV on a centre and 1 point on a share nine times in ten, but another choice of orbitals often changes a share by 10 to 60% of itself, and typically moves a centre by 0.1 eV, or by 0.3 for an early metal's d and 0.7 for a metal's p."}, "notes": ["Our DFT code projects the states on free atoms' orbitals, made orthogonal by Löwdin's method, and our own script averages over energy, so counts and shares are approximate.", "A shell's centre is the mean energy of the middle 80% of its filled states, over all its element's atoms, and its marks are the means around their 10% and 90% points. Its count includes its share of the bonds, so a formally empty shell has one too.", "Energies are from the Fermi level, and states are counted down to −12 eV, or −17 for As 4s and As 4p. A shell may have gaps between its marks, so its centre is a mean and needn't be a level. Weight in a distant band can pull a mark far out, and the centre too.", "Densities of states are of both spins, and are converged to about 5%, except beside narrow peaks and in dips. Those at the Fermi level are averaged over about 0.1 eV, so beside a steep edge they take in its tail.", "The rest of the states lies in shells that aren't named, such as most elements' outer s, or in no orbital, as between the atoms. Most metals' empty p shells aren't projected on, so their neighbours' counts and shares take in part of that weight.", "The empty d shell of Sr is projected on for the shares, and not for the counts.", "The d shell of Sr is wide enough to take in part of the neighbours' states, so its weight at the Fermi level can be too high.", "These states are calculated without spin–orbit coupling, which would split Au 5d."], "values": {"filled_shells": {"Ag 4d": {"electrons_per_atom": 9.8, "centre_eV": -4.87, "lower_mark_eV": -5.9, "upper_mark_eV": -3.4}, "Au 5d": {"electrons_per_atom": 9.6, "centre_eV": -5.0, "lower_mark_eV": -6.2, "upper_mark_eV": -3.0}, "As 4s": {"electrons_per_atom": 1.8, "centre_eV": -11.1, "lower_mark_eV": -12.6, "upper_mark_eV": -4.0}, "As 4p": {"electrons_per_atom": 4.0, "centre_eV": -3.46, "lower_mark_eV": -6.5, "upper_mark_eV": -0.7}}, "states_at_the_fermi_level_per_eV_per_atom": 0.36, "mean_states_per_eV_per_atom_in_ranges_from_the_fermi_level": {"−1.5 to 0 eV": 0.4, "−0.3 to 0 eV": 0.36, "0 to 0.3 eV": 0.31, "0 to 1.5 eV": 0.21}, "shares_at_the_fermi_level_percent": {"As 4p": 63, "Au 5d": 15, "Sr 4d": 9, "Ag 4d": 3, "As 4s": 3, "the rest": 6}, "states_at_the_fermi_level_per_eV_per_atom_of_its_element": {"Sr 4d": 0.17, "Ag 4d": 0.11, "Au 5d": 0.18, "As 4s": 0.026, "As 4p": 0.57}}, "structure": {"cell": {"a": 4.524, "c": 10.847}, "sites": [["Sr", "2g", 0, 0.5, 0.2477], ["Ag", "1a", 0, 0, 0], ["Au", "1b", 0.5, 0.5, 0], ["Au", "2g", 0, 0.5, 0.6305], ["As", "1c", 0.5, 0.5, 0.5], ["As", "1d", 0, 0, 0.5], ["As", "2g", 0, 0.5, 0.8629]], "relaxed_in": "r²SCAN", "starting_structure": "a calculated one from the Alexandria database"}, "ground_state": {"method": "r²SCAN", "program": "our DFT code", "energy_above_hull_meV_per_atom": 92, "magnetic_order": "none"}, "notes_on_the_results": {"notes": ["Within 1.5 eV of the Fermi level the density of states, per eV and atom and averaged over about 0.1 eV, is highest (0.64) at the lower end of that range. Within 1.5 eV of the Fermi level it is lowest (0.12) at +1.10 eV."]}, "run_times": {"this_property": ["Our DFT code, r²SCAN single point with density of states, 2 runs (10 atoms, 256 k-points, 1,350-point k-mesh for the density of states): 33 to 95 s each on 16 vCPUs.", "Of these, the runs added for the analysis of the shells (methods run: r²SCAN) used 25 vCPU-minutes.", "Of these, the runs added for the analysis of the Fermi level (methods run: r²SCAN) used 8.8 vCPU-minutes.", "A calculation may also rest on runs that weren't added for it."]}}